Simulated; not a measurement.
{"formula": "Lu(SH)S", "space_group": "Cmc2_1", "property": "relaxed structure and formation energy", "method": {"name": "r²SCAN+rVV10", "program": "dft", "known_error": "On layered crystals in our tests, it missed measured formation enthalpies by 0.08 eV per atom and volumes by 1.9% on average. Its competing phases and elements may have used any of our builds. Put on one zero, their energies agreed within 0.13 meV per atom in nine of ten, but about one magnetic run in fifty ended in another state."}, "notes": ["A learned potential took the relaxation's first steps, and DFT finished it. No distortion of lower symmetry was looked for, except any that an order of spins or orbitals brings, so the crystal may be unstable against one.", "The hull is built from a list of measured and predicted phases of these elements, in the same method. Most of those were relaxed by a learned potential and then loosely by DFT, which in a few left the potential's cell as it was.", "The formation energy leaves out zero-point energy, which matters with so much hydrogen.", "A label such as S1 counts that element's sites, in the structure's order.", "Our list of phases has no other structure of this formula, so none was compared.", "The gap in r²SCAN+rVV10 is typically 20 to 30% too narrow, by our tests."], "values": {"formation_energy_eV_per_atom": -1.498, "energy_above_hull_meV_per_atom": 27, "cohesive_energy_eV_per_atom": 4.77, "band_gap_eV": 2.38, "gap_is_direct": false, "least_direct_gap_eV": 2.9, "density_g_per_cm3": 4.61, "volume_Å3_per_atom": 21.62, "magnetic_order": "none", "dimensions_of_bonding": 2, "is_polar": true, "nearest_neighbours_Å": {"H–S": 1.35, "Lu–S": 2.64}, "neighbours": {"Lu": "6 S at 2.64 to 2.71 Å [LuS₆ octahedron, angles 86 to 97°]", "H": "1 S at 1.35 Å, facing 1 S at 2.55 Å (S–H···S 143°)", "S1": "4 Lu (1 at 2.64, 1 at 2.65 and 2 at 2.71 Å)", "S2": "1 H at 1.35 Å and 2 Lu at 2.68 Å (Lu–S–Lu 94°)"}, "shortest_distances_of_other_pairs_Å": {"Lu–Lu": 3.91}, "lowest_mixture_of_other_formulas": [{"formula": "Lu2S3", "space_group": "Fddd", "share_of_atoms": 0.625, "formation_energy_eV_per_atom": -2.335, "structure_is_by_analogy": true}, {"formula": "H2S", "space_group": "Pbcm", "share_of_atoms": 0.375, "formation_energy_eV_per_atom": -0.175, "structure_is_from": "the Materials Project"}], "energy_above_that_mixture_meV_per_atom": 27}, "structure": {"cell": {"a": 3.911, "b": 16.796, "c": 5.265}, "sites": [["Lu", "4a", 0, 0.1867, 0], ["H", "4a", 0, 0.4504, 0.2899], ["S", "4a", 0, 0.2013, 0.5013], ["S", "4a", 0, 0.4218, 0.5301]], "relaxed_in": "r²SCAN+rVV10", "before_relaxation": {"source": "a calculated one, made by putting other elements into a structure from the Materials Project or the Crystallography Open Database and relaxing it with the learned potential PET-OMat", "space_group": "Cmc2_1", "cell": {"a": 3.952, "b": 17.533, "c": 5.273}, "sites": [["Lu", "4a", 0, 0.1876, 0], ["H", "4a", 0, 0.4445, 0.2931], ["S", "4a", 0, 0.2056, 0.5007], ["S", "4a", 0, 0.4172, 0.5339]]}}, "notes_on_the_results": {"notes": ["Through its 6 S, Lu shares edges with 6 Lu, and corners with 2 Lu (Lu–S–Lu 169°).", "The strongest bonds, judged by their lengths, form layers, and the shortest contact between those is H–S at 2.55 Å. Between atoms other than H it is S–S at 3.72 Å.", "The formation energy is relative to hcp Lu (ferromagnetic in r²SCAN+rVV10, unlike the real metal; the moments lower that metal by about 25 meV per Lu atom), H₂ molecules and orthorhombic S₈.", "No moments survive from a start with parallel spins.", "The band gap is indirect, from the zone-boundary point k = (0, 1, 0) to a point near k = (0.38, 1, 0). The least direct gap lies at the zone-boundary point k = (0, 1, 0). Here k is in the reciprocal axes of the conventional cell."]}, "run_times": {"relaxation_and_ground_state": ["r²SCAN+rVV10 single point (8 atoms, 60 k-points, spin-polarised): 8 s on 4 vCPUs (AMD EPYC).", "r²SCAN+rVV10 relaxation (8 atoms, 60 k-points, 10 steps): 19 s on 4 vCPUs (AMD EPYC).", "r²SCAN+rVV10 relaxation (8 atoms, 240 k-points, 2 steps): 13 s on 16 vCPUs (Intel Xeon).", "r²SCAN+rVV10 single point with band energies, 2 runs (8 atoms, 60 k-points): 10 s (bands at 10 k-points) and 11 s (bands at 83 k-points) on 4 vCPUs.", "Together these used 6.7 vCPU-minutes."]}}